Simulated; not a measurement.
{"formula": "NaOsO3", "space_group": "Pnma", "property": "the elastic constants, and the bulk, shear and Young's moduli", "method": {"name": "small strains, starting from the crystal as relaxed in optB86b-vdW", "program": "VASP 6.6.1", "run_in": "optB86b-vdW", "as_run": ["VASP strained the relaxed crystal, in optB86b-vdW."], "in_general": "The cell is strained slightly along each independent direction, its atoms are relaxed, and the elastic constants are read from the stresses, in the ground state's own method and magnetic order. The moduli are Hill's means for a dense polycrystal at 0 K. They say how a perfect crystal gives at first, and nothing of when it yields or breaks. Our DFT code, VASP or ABINIT gives the forces and stresses, and our own scripts fit the constants to them. Outside our DFT code they also relax the atoms, and they correct VASP's stress for its cutoff.", "caveats": ["The ground state's runs didn't search the filling of the open d or f shell, so a state of lower energy, perhaps with a gap, may have been missed."]}, "notes": ["VASP strained the relaxed crystal, in optB86b-vdW."], "values": {"bulk_modulus_in_GPa": 160, "shear_modulus_in_GPa": 92, "Young's_modulus_in_GPa": 231}, "structure": {"cell": {"a": 5.389, "b": 7.574, "c": 5.326}, "sites": [["Na", "4c", 0.0405, 0.25, 0.4894], ["Os", "4a", 0, 0, 0], ["O", "4c", 0.4891, 0.25, 0.5866], ["O", "8d", 0.2077, 0.5435, 0.7061]], "relaxed_in": "optB86b-vdW", "starting_structure": "a calculated one from the Materials Project"}, "notes_on_the_results": {"notes": ["Elastic constants in GPa (atoms relaxed under strains of about 1%, x along a and y in the plane of a and b): C₁₁ = 283, C₁₂ = 72.2, C₁₃ = 147, C₂₂ = 360, C₂₃ = 55.2, C₃₃ = 255, C₄₄ = 66.3, C₅₅ = 146, C₆₆ = 73.1.", "A polycrystal, by Hill's mean: bulk modulus 160 GPa, shear modulus 91.8 GPa, Young's modulus 231 GPa, Poisson's ratio 0.26."]}, "run_times": {"this_calculation": ["The learned potential PET-OMat, finite-difference Hessian to precondition DFT's relaxation, 7 runs (20 atoms): 10 to 17 s each on 4 vCPUs (AMD EPYC), summing to 99 s.", "VASP, optB86b-vdW relaxation in a fixed cell for the elastic constants, 7 runs (20 atoms, 968 k-points, spin-polarised): from 42 min (3 steps) to 2.5 h (5 steps) on 32 vCPUs, summing to 14 h.", "VASP, optB86b-vdW single point for the elastic constants (20 atoms, 968 k-points, spin-polarised): 25 min on 32 vCPUs (AMD EPYC).", "Together these used 473 vCPU-hours."]}}